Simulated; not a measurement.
{"formula": "C10H11NOS", "space_group": "P-1", "property": "electric field gradients and quadrupole couplings", "method": {"name": "r²SCAN+rVV10", "program": "dft", "known_error": "In our tests on 74 crystals, 83 quadrupole couplings of various elements lay typically 10% from the measured ones, and within 25% four times in five, though small ones can be far off."}, "notes": ["The gradients are for atoms at rest. Vzz is the tensor's principal value of largest size. A coupling is the size of eQVzz/h, for the isotope's tabulated quadrupole moment Q (Stone, IAEA, INDC(NDS)-0833, 2021). A site's number counts its element's sites in the structure's order.", "Our tests had no ²H, and no ¹⁴N in a molecule. Where water or a CH₃, NH₃ or NH₄ group turns, a measured coupling is an average, and can be far smaller.", "The remaining notes are on the crystal's structure and ground state.", "In a crystal of molecules, the gap in r²SCAN+rVV10 was typically 35 to 45% narrower than by G₀W₀ in our tests."], "caution": "Some of these results are doubtful; see the notes after them.", "structure": {"cell": {"a": 6.163, "b": 8.013, "c": 8.93, "alpha": 84.14, "beta": 79.37, "gamma": 77.98}, "sites": [["C", "2i", 0.0013, 0.3821, 0.171], ["C", "2i", -0.0061, 0.1304, 0.7898], ["C", "2i", 0.0123, 0.1917, 0.6335], ["C", "2i", 0.0439, 0.7161, 0.6741], ["C", "2i", 0.1818, 0.7035, 0.3995], ["C", "2i", 0.2139, 0.8126, 0.1274], ["C", "2i", 0.2119, 0.617, 0.5523], ["C", "2i", 0.2167, 0.1463, 0.5143], ["C", "2i", 0.2435, 0.3018, 0.1062], ["C", "2i", 0.347, 0.2268, 0.2454], ["H", "2i", 0.0112, 0.4827, 0.812], ["H", "2i", 0.1034, 0.8322, 0.6874], ["H", "2i", 0.12, 0.6282, 0.9005], ["H", "2i", 0.131, 0.0467, 0.8364], ["H", "2i", 0.1861, 0.4849, 0.5588], ["H", "2i", 0.2763, 0.837, 0.0073], ["H", "2i", 0.2527, 0.1966, 0.0344], ["H", "2i", 0.2587, 0.0075, 0.5034], ["H", "2i", 0.3397, 0.3921, 0.0399], ["H", "2i", 0.3643, 0.1795, 0.5472], ["H", "2i", 0.3808, 0.6129, 0.5759], ["O", "2i", 0.4536, 0.8358, 0.7519], ["N", "2i", 0.181, 0.2356, 0.3684], ["S", "2i", 0.3874, 0.6832, 0.24]], "relaxed_in": "r²SCAN+rVV10", "starting_structure": "a measured one from the Crystallography Open Database"}, "values": {"sites": {"C1": {"Vzz_1e21_V_per_m2": -0.91, "asymmetry": 0.9}, "C2": {"Vzz_1e21_V_per_m2": 2.05, "asymmetry": 0.25}, "C3": {"Vzz_1e21_V_per_m2": 1.62, "asymmetry": 0.45}, "C4": {"Vzz_1e21_V_per_m2": 2.96, "asymmetry": 0.36}, "C5": {"Vzz_1e21_V_per_m2": -1.97, "asymmetry": 0.45}, "C6": {"Vzz_1e21_V_per_m2": -2.39, "asymmetry": 0.29}, "C7": {"Vzz_1e21_V_per_m2": 0.82, "asymmetry": 0.88}, "C8": {"Vzz_1e21_V_per_m2": 2.75, "asymmetry": 0.29}, "C9": {"Vzz_1e21_V_per_m2": 0.55, "asymmetry": 0.65}, "C10": {"Vzz_1e21_V_per_m2": 3.55, "asymmetry": 0.5}, "H1": {"Vzz_1e21_V_per_m2": 2.69, "asymmetry": 0.03, "isotope": "2H", "quadrupole_coupling_size_MHz": 0.186, "highest_NQR_line_MHz": 0.141}, "H2": {"Vzz_1e21_V_per_m2": 2.63, "asymmetry": 0.01, "isotope": "2H", "quadrupole_coupling_size_MHz": 0.182, "highest_NQR_line_MHz": 0.137}, "H3": {"Vzz_1e21_V_per_m2": 2.8, "asymmetry": 0.0, "isotope": "2H", "quadrupole_coupling_size_MHz": 0.194, "highest_NQR_line_MHz": 0.145}, "H4": {"Vzz_1e21_V_per_m2": 2.87, "asymmetry": 0.05, "isotope": "2H", "quadrupole_coupling_size_MHz": 0.198, "highest_NQR_line_MHz": 0.151}, "H5": {"Vzz_1e21_V_per_m2": 2.69, "asymmetry": 0.02, "isotope": "2H", "quadrupole_coupling_size_MHz": 0.186, "highest_NQR_line_MHz": 0.14}, "H6": {"Vzz_1e21_V_per_m2": 2.76, "asymmetry": 0.09, "isotope": "2H", "quadrupole_coupling_size_MHz": 0.191, "highest_NQR_line_MHz": 0.148}, "H7": {"Vzz_1e21_V_per_m2": 2.73, "asymmetry": 0.02, "isotope": "2H", "quadrupole_coupling_size_MHz": 0.189, "highest_NQR_line_MHz": 0.142}, "H8": {"Vzz_1e21_V_per_m2": 2.62, "asymmetry": 0.05, "isotope": "2H", "quadrupole_coupling_size_MHz": 0.181, "highest_NQR_line_MHz": 0.138}, "H9": {"Vzz_1e21_V_per_m2": 2.8, "asymmetry": 0.02, "isotope": "2H", "quadrupole_coupling_size_MHz": 0.194, "highest_NQR_line_MHz": 0.146}, "H10": {"Vzz_1e21_V_per_m2": 2.68, "asymmetry": 0.05, "isotope": "2H", "quadrupole_coupling_size_MHz": 0.185, "highest_NQR_line_MHz": 0.141}, "H11": {"Vzz_1e21_V_per_m2": 2.74, "asymmetry": 0.03, "isotope": "2H", "quadrupole_coupling_size_MHz": 0.189, "highest_NQR_line_MHz": 0.143}, "O": {"Vzz_1e21_V_per_m2": -13.9, "asymmetry": 0.31, "isotope": "17O", "quadrupole_coupling_size_MHz": 8.61, "highest_NQR_line_MHz": 2.54}, "N": {"Vzz_1e21_V_per_m2": -8.17, "asymmetry": 0.17, "Vzz_axis": "at 81° to its shortest bond (to C)", "isotope": "14N", "quadrupole_coupling_size_MHz": 4.04, "highest_NQR_line_MHz": 3.2}, "S": {"Vzz_1e21_V_per_m2": 16.0, "asymmetry": 0.52, "isotope": "33S", "quadrupole_coupling_size_MHz": 26.9, "highest_NQR_line_MHz": 14.0}}}, "ground_state": {"method": "r²SCAN+rVV10", "program": "dft", "energy_above_hull_meV_per_atom": 152, "magnetic_order": "none"}, "notes_on_the_results": {"notes": ["By Löwdin's projections, N's p orbital along the axis of Vzz holds 1.58 electrons, and the two across it 1.18 each on average. These counts move charge from anions to cations, so they compare only between sites with like neighbours, and to about 0.03 electron. In our tests such counts followed large changes of a gradient, but not always those of about 10%.", "Where the asymmetry is near 1, Vzz's sign and axis say little.", "The remaining notes are on the crystal's structure and ground state.", "Its volume ends 8% smaller than in the measured structure from which it began. The calculation leaves out thermal and zero-point expansion."]}, "run_times": {"this_property": ["r²SCAN+rVV10 single point with electric field gradients (48 atoms, 96 k-points): 20 s on 16 vCPUs (AMD EPYC).", "r²SCAN+rVV10 single point (48 atoms, 96 k-points): 32 s on 16 vCPUs (AMD EPYC).", "Together these used 14 vCPU-minutes."]}}